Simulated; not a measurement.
{"formula": "K3Ho3US8", "space_group": "R-3m", "property": "refractive index and optical absorption", "method": {"name": "r²SCAN+rVV10 by independent particles, moved to HSE06's gap, without excitons, local fields, phonons or spin–orbit coupling", "program": "Our DFT code (and our DFT code for the ground state's spin–orbit coupling)", "known_error": "We have no test on magnets or with 4f electrons held in the core, and in our tests on 54 other crystals with direct gaps over 1.2 eV, it missed the refractive index measured below the gap by 3% on average."}, "notes": ["Spin–orbit coupling, which is left out, splits a partly filled f shell, and may change the gap and this spectrum markedly.", "The onsets share the error of HSE06's gap. We have no test on such magnets, and in our tests on four magnetic dioxides of actinides HSE06 missed the measured gap by 0.3 eV on average.", "The remaining notes are on the crystal's structure and ground state.", "Ho is calculated as trivalent, with its 4f electrons held in the core, so their moment and levels are left out. Its PAW file is pslibrary's, regenerated with an added f projector that was set by agreement with VASP.", "A partly filled 5f shell has several states in r²SCAN, and a calculation can end in one that is up to 0.1 eV per atom above the lowest, with another gap and another ranking of the magnetic orders.", "The ground state's moments on uranium are the spins alone, without the orbital moments that spin–orbit coupling brings. The real moments on uranium, and their order, may be quite different, or they may vanish.", "r²SCAN puts the filled 5f levels of uranium too high and the empty ones too low, so the real gap may be much wider than r²SCAN's.", "r²SCAN+rVV10 can choose the wrong magnetic order, or give one to a crystal that really has none."], "caution": "Some of these results are doubtful; see the notes after them.", "values": {"refractive_index_at_long_wavelengths": 2.06, "electronic_permittivity": 4.24, "refractive_index_at_589_nm": 2.13, "refractive_index_at_589_nm_by_polarisation": {"across c": 2.18, "along c": 2.02}, "birefringence_at_long_wavelengths": 0.141, "birefringence_at_589_nm": 0.177, "abbe_number": 18, "onset_of_direct_absorption_at_1_per_μm_eV": 2.82, "onset_above_band_gap_eV": 0.03, "onset_of_direct_absorption_at_10_per_μm_eV": 4.68, "direct_absorption_at_589_nm_per_μm": 0, "efficiency_of_an_ideal_solar_cell_0.5_μm_thick_by_direct_absorption_percent": 4.3}, "structure": {"cell": {"a": 7.978, "c": 22.009}, "sites": [["K", "9d", 0.5, 0, 0.5], ["Ho", "9e", 0.5, 0, 0], ["U", "3a", 0, 0, 0], ["S", "6c", 0, 0, 0.2662], ["S", "18h", 0.1661, 0.8339, 0.0664]], "relaxed_in": "r²SCAN+rVV10", "starting_structure": "a calculated one from the Alexandria database"}, "ground_state": {"method": "r²SCAN+rVV10", "program": "Our DFT code, and our DFT code for spin–orbit coupling", "energy_above_hull_meV_per_atom": 16, "magnetic_order_without_4f_moments": "antiferromagnetic"}, "notes_on_the_results": {"notes": ["Every transition is moved up by 1.81 eV, which makes the least direct gap 2.79 eV, as in HSE06. That is also its band gap, to within 0.02 eV.", "The transition across r²SCAN+rVV10's least direct gap is forbidden or nearly so: its Kane energy 2|p|²/m is under 0.01 eV. The first transition at that point whose mean Kane energy is 1 eV or more lies 3.05 eV higher.", "Some polarisation reaches 1 per μm at 2.79 eV, and at 3.45 eV all of them do, a spread of 0.66 eV. By axis, it is first reached at 2.80 eV across c and 3.44 eV along c. In between, the strongest absorption falls back to 0.31 per μm, at 2.98 eV.", "Up to 10 eV, the mean ε₂, smoothed by 0.1 eV, has peaks of 0.22 at 2.9 eV, 0.53 at 3.6 eV, 5.2 at 6.2 eV and 6.9 at 8.9 eV.", "The mean indices, the absorption, its onsets and the efficiency are from n and k averaged over the three principal polarisations, whose permittivities are the eigenvalues of the complex tensor. The electronic permittivity is the mean of those eigenvalues in the static limit, and so needn't be the mean index squared.", "Sunlight (AM1.5G) offers 3.2 mA/cm² above the band gap of 2.78 eV, of which a film 500 nm thick on a mirror, with no reflection at its front, absorbs 1.9. With only the radiative loss of a perfect absorber with that gap, a film's efficiency would be 4.3%. That is as uncertain as the absorption near the edge.", "The shift exceeds the gap that it corrects, so the strength of the absorption near the edge is uncertain. Where that absorption is strong, the index is uncertain too, even at long wavelengths. In a magnet one shift for all transitions is crude, and those within an ion's own shell, which colour many such crystals, are missing. Its magnetic order, with its orbitals, has less symmetry than the given structure, and so adds to any difference between polarisations. Domains, or warmth, would average that part out. With uranium, spin–orbit coupling could lower the edge by anything from almost nothing to about 1.2 eV, and no value from this spectrum is corrected for that. If p, d or f levels of uranium form a band edge, spin–orbit coupling mixes them, which can brighten a weak or forbidden transition, though not one that parity forbids, and can shrink the spread between polarisations. The 4f electrons of Ho are held in the core, so every transition from or to them is missing, and the real crystal can absorb light below these onsets. r²SCAN+rVV10 misplaces the f levels of uranium, so the transitions from or to them are unreliable.", "The order of its spins splits polarisations that the given structure makes alike, so the spread of the onsets is unsure, and the birefringence may owe something to that order.", "The remaining notes are on the crystal's structure and ground state.", "A distortion to a lower symmetry strains the crystal by up to 0.2%, which is averaged out in the structure that is given.", "The earlier builds can't add it with PAW files that hold 4f electrons in the core. The runs started from the ground state's moments, but not from its filling of the f orbitals, and may have ended in another. The two runs' gaps are 0.89 eV with the coupling and 0.99 eV without it, and the gap that is given adds that change to the ground state's own. The run with the coupling was started afresh, and also from the state without it. The starts ended within 0.1 meV per atom of each other, and the first is given. The spins' common axis was held where it started, and another may be lower in energy."]}, "run_times": {"this_property": ["Our DFT code, HSE06 single point with band energies, with its SCF unconverged, 2 runs (30 atoms, 12 k-points, bands at 6 k-points, spin-polarised): 2.6 to 3.8 min each on 32 vCPUs (Intel Xeon).", "Our DFT code, PBEsol+U single point, 2 runs (30 atoms, 4 k-points, spin-polarised): 23 s to 5.6 min each on 4 vCPUs (Intel Xeon).", "Our DFT code, PBEsol+U search for the lowest filling of the orbitals (30 atoms, 4 k-points, spin-polarised, light settings): 8.0 min on 4 vCPUs (Intel Xeon).", "Our DFT code, HSE06 single point with band energies (30 atoms, 12 k-points, bands at 6 k-points, spin-polarised): 50 min on 32 vCPUs (Intel Xeon).", "Our DFT code, r²SCAN+rVV10 single point with independent-particle optics, with its SCF unconverged, 2 runs (30 atoms, 60 k-points, 198 empty bands, spin-polarised): 9.2 to 14 min each on 16 vCPUs (Intel Xeon).", "Our DFT code, r²SCAN+rVV10 single point with independent-particle optics (30 atoms, 60 k-points, 198 empty bands, k·p interpolation between the k-points, spin-polarised): 1.9 h on 32 vCPUs (Intel Xeon).", "Our DFT code, r²SCAN+rVV10 single point with independent-particle optics (30 atoms, 60 k-points, 1 k-point for the optics, 100 empty bands, spin-polarised): 26 min on 16 vCPUs (Intel Xeon).", "Together these used 105 vCPU-hours."]}}